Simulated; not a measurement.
{"formula": "CsTi(C2O4)2·5H2O", "space_group": "P2_1/m", "property": "a calculation that gave no result", "of": {"calculation": "magnetocrystalline anisotropy", "settings": {"functional": "r2SCAN", "self-consistent": false}}, "method": {"name": "magnetocrystalline anisotropy, for the crystal as relaxed in r²SCAN+U+rVV10 (U = 1.4 eV on Ti)", "program": "dft"}, "notes": ["The remaining notes are on the crystal's structure and ground state.", "r²SCAN+U+rVV10 can choose the wrong magnetic order, or give one to a crystal that really has none.", "A U can give moments to a compound with one d electron that really has none, as it does the metal SrVO₃, and VO₂, whose ions really pair."], "caution": "The crystal's structure or ground state is in some doubt; see the notes after the results.", "structure": {"cell": {"a": 6.222, "b": 11.469, "c": 7.958, "beta": 97.79}, "sites": [["Cs", "2e", 0.0597, 0.25, 0.2168], ["Ti", "2e", 0.3398, 0.25, 0.724], ["H", "4f", 0.0639, 0.678, 0.3724], ["H", "4f", 0.1898, 0.5308, 0.2332], ["H", "4f", 0.2416, 0.5049, 0.428], ["H", "4f", 0.3194, 0.679, 0.0602], ["H", "4f", 0.4649, 0.6817, 0.5553], ["C", "4f", 0.2708, 0.0316, 0.9077], ["C", "4f", 0.3405, 0.5102, 0.7405], ["O", "2e", 0.0191, 0.25, 0.61], ["O", "2e", 0.48, 0.25, 0.5021], ["O", "2e", 0.6447, 0.25, 0.8716], ["O", "4f", 0.1309, 0.5352, 0.341], ["O", "4f", 0.243, 0.5399, 0.0208], ["O", "4f", 0.248, 0.1407, 0.9168], ["O", "4f", 0.3622, 0.6155, 0.7142], ["O", "4f", 0.3708, 0.0729, 0.6404]], "relaxed_in": "r²SCAN+U+rVV10 (U = 1.4 eV on Ti)", "starting_structure": "a measured one from the Crystallography Open Database"}, "ground_state": {"method": "r²SCAN+U+rVV10", "program": "dft", "energy_above_hull_meV_per_atom": 39, "magnetic_order": "ferromagnetic", "kind_of_order_is_decided_in_this_method": false}, "notes_on_the_results": {"notes": ["The anisotropy is not settled, since second variation couldn't be solved, and self-consistent runs alone aren't made for an order of so low a symmetry. The finest k-mesh has 16 points, with a smearing of 0.05 eV.", "The remaining notes are on the crystal's structure and ground state.", "Its volume ends 6% smaller than in the measured structure from which it began. The calculation leaves out thermal and zero-point expansion.", "The magnetic order is undecided, since the lowest states are too close to rank with confidence.", "The gap depends on the order: in r²SCAN+U+rVV10 and on the same k-points, another state, with opposed spins and no net moment, has a gap that is 0.08 eV wider."]}, "run_times": {"this_calculation": ["r²SCAN single point with force-theorem magnetic anisotropy, stopped by an error (58 atoms, 16 k-points, spin-polarised): 1.8 min on 16 vCPUs (AMD EPYC).", "r²SCAN single point (58 atoms, 16 k-points, spin-polarised): 39 s on 16 vCPUs (AMD EPYC).", "pymatgen, Ewald sums of magnetic dipoles: 1 s on 4 vCPUs (AMD EPYC).", "Together these used 39 vCPU-minutes."]}}